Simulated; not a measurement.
{"formula": "K4AuOCl", "space_group": "Cmcm", "property": "electric field gradients and quadrupole couplings", "method": {"name": "r²SCAN+rVV10", "program": "dft", "known_error": "These runs use's own PAW data, which differ from the ground state's."}, "notes": ["The gradients are for atoms at rest. Vzz is the tensor's principal value of largest size. A coupling is the size of eQVzz/h, for the isotope's tabulated quadrupole moment Q (Stone, IAEA, INDC(NDS)-0833, 2021). A site's number counts its element's sites in the structure's order.", "Spin–orbit coupling is left out, which can move the gradients at and beside Au. In our tests it moved some heavy elements' by next to nothing, and Bi's in Bi₂Se₃ by over half.", "The remaining notes are on the crystal's structure and ground state.", "In our tests on compounds of Rh, Ir, Pd, Pt or Au with oxygen or a halogen, the gap in r²SCAN+rVV10 was typically 30 to 50% narrower than HSE06's, which may itself be too wide."], "structure": {"cell": {"a": 7.177, "b": 16.074, "c": 7.201}, "sites": [["K", "4c", 0, 0.0875, 0.25], ["K", "4c", 0, 0.404, 0.25], ["K", "8d", 0.25, 0.25, 0], ["Au", "4c", 0, 0.6051, 0.25], ["O", "4c", 0, 0.2468, 0.25], ["Cl", "4c", 0, 0.8893, 0.25]], "relaxed_in": "r²SCAN+rVV10", "starting_structure": "a calculated one from the Alexandria database"}, "values": {"sites": {"K1": {"Vzz_1e21_V_per_m2": -5.09, "asymmetry": 0.09, "isotope": "39K", "quadrupole_coupling_size_MHz": 7.42, "highest_NQR_line_MHz": 3.72}, "K2": {"Vzz_1e21_V_per_m2": -4.94, "asymmetry": 0.07, "isotope": "39K", "quadrupole_coupling_size_MHz": 7.2, "highest_NQR_line_MHz": 3.6}, "K3": {"Vzz_1e21_V_per_m2": -9.26, "asymmetry": 0.1, "isotope": "39K", "quadrupole_coupling_size_MHz": 13.5, "highest_NQR_line_MHz": 6.76}, "Au": {"Vzz_1e21_V_per_m2": 0.59, "asymmetry": 0.61, "Vzz_axis": "along c (towards a neighbouring K)", "isotope": "197Au", "quadrupole_coupling_size_MHz": 7.8, "highest_NQR_line_MHz": 4.14}, "O": {"Vzz_1e21_V_per_m2": 1.49, "asymmetry": 0.09, "isotope": "17O", "quadrupole_coupling_size_MHz": 0.921, "highest_NQR_line_MHz": 0.276}, "Cl": {"Vzz_1e21_V_per_m2": -0.88, "asymmetry": 0.26, "isotope": "35Cl", "quadrupole_coupling_size_MHz": 1.73, "highest_NQR_line_MHz": 0.874}}}, "ground_state": {"method": "r²SCAN+rVV10", "program": "dft", "energy_above_hull_meV_per_atom": 49, "magnetic_order": "none"}, "notes_on_the_results": {"notes": ["By Löwdin's projections in the DFT code, Au's d orbitals hold 9.96 electrons, and dxy + dx²−y² − (dxz + dyz)/2 − dz² is 0.00, with z along the axis of Vzz. These counts move charge from anions to cations, so they compare only between sites with like neighbours, and to about 0.03 electron. A positive imbalance makes Vzz more positive, but uneven p orbitals, which aren't counted, often outweigh it.", "The gradient at Au is less sure than the known error says. Those of linear gold(I) were 11 to 38% too small, and those of square-planar gold(III) up to 1.9 mm/s off, most of all where the measured one is near zero."]}, "run_times": {"this_property": ["r²SCAN+rVV10 single point with electric field gradients (14 atoms, 120 k-points): 31 s on 4 vCPUs (Intel Xeon).", "r²SCAN+rVV10 single point (14 atoms, 120 k-points): 19 s on 16 vCPUs (Intel Xeon).", "Together these used 7.1 vCPU-minutes."]}}